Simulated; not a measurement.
{"material": "amorphous SiO₂/largely crystalline HfO₂ with an oxide layer of 75% P and 25% Pr", "family": "dipole layers between amorphous silica and largely crystalline hafnia", "design": {"dopant": "P", "codopant": "Pr", "share": 25}, "added_cations_1e14_per_cm2": {"P": 5.44, "Pr": 1.81}, "method": "Learned potentials made this structure. NEP89 quenched the two films, and PET-MAD relaxed them, and then, with every mass set to 25 u, melted the middle of the stack at 5000 K, held it at 3200 K for 4.5 ps, cooled it to 1400 K in 9 ps and then to 100 K, and relaxed it. r²SCAN in our DFT code at 500 eV (PAW, Γ point, dipole correction) then relaxed it for up to 12 steps, towards 0.12 eV/Å. Atoms tagged 0 stayed where the potentials put them, and those tagged 2 moved as one body. The undoped stacks' and crystalline oxides' values were calculated beforehand in our DFT code, with the same PAW files. A threshold shift is the vacuum step of a blank, which is the same stack with a layer of HfO₂, less this stack's. The learned potential is poor for open 4f shells, so it melted La in place of Pr, and only the DFT relaxation tells the two apart. There Pr is trivalent, with its 4f electrons held in the core, so their levels are left out of the gap. In trials with P alone, no chain of bonds joined the silica to the hafnia in 3 of 16 cells. The shift of such a cell is that of two separate faces with the oxide between them, and not of a bonded gate stack.", "check_against_measurements": "This method missed its check: for six elements, differences between mean shifts were 0.32 V off, where 0.25 was allowed and predicting no change gives 0.44. That supports a large change's direction, and not its size. The other quantities are unchecked. No measured shift was compared for P. No measured shift was compared for Pr.", "limits": "There is no silicon channel, gate metal or fixed charge, and the layer was put at the interface by hand. The potentials have no explicit long-range electrostatics. PET-MAD's energies favour large dipoles more than r²SCAN's do, so it probably exaggerates differences between layers. The slab's free faces can set its gap. The melt's height is fixed by an assumed volume for each oxide, which the added thickness mostly repeats.", "note": "This is one small glass. Its step scatters from glass to glass by 0.6 to 1.2 V, depending on the layer, so only the mean of many is a prediction. A state's shares are as our DFT code divides it among the atoms, and another division would give other shares.", "caution": "Some of these results are doubtful; see the notes after them.", "zero_of_the_shifts": "The blank only adds HfO₂ to HfO₂, which should shift nothing, yet its vacuum step lies 0.26 ± 0.05 V from that of the stack with no layer, for an unknown cause. So the zero of these shifts is unsure by about that much, and those from the blank were mostly more negative than the measured ones.", "threshold_shift_of_all_cells_V": {"mean": -0.481, "standard_error": 0.098, "cells": 127, "mean_from_the_stack_with_no_layer": -0.208}, "r2SCAN": {"vacuum_step_hafnia_less_silica_eV": -0.404, "slab_gap_eV": 4.126, "highest_filled_state_shares": {"O": 0.95, "Si": 0.0, "Hf": 0.04, "P": 0.01, "Pr": 0.0}, "lowest_empty_state_shares": {"O": 0.37, "Si": 0.0, "Hf": 0.62, "P": 0.01, "Pr": 0.01}, "threshold_shift_V": -1.298, "largest_force_left_eV_per_angstrom": 0.095, "dopants": {"P": {"effective_coordination_number": 3.92, "oxygen_bond_angstrom": 1.533, "share_of_its_oxygens_on_Si": 0.21, "share_of_its_oxygens_on_Hf": 0.58}, "Pr": {"effective_coordination_number": 4.43, "oxygen_bond_angstrom": 2.351, "share_of_its_oxygens_on_Si": 0.22, "share_of_its_oxygens_on_Hf": 0.33}}, "Si_O_Si_bridges": 44, "oxygens_on_one_Si": 8, "O_O_bonds": 0}, "structure_from_the_learned_potentials": {"cell_angstrom": [10.5, 10.5, 30.0], "elements": "O O O O O Si Si Si Si O Si Si O O O O O O O O Si Si O O Si Si O O O O Si O O Si Si O O Si O O Si Si Si Si O Si O O O O O O Si Si O O O Si O O O O O Si O O O O O Si O O Hf O Hf Hf Hf Hf O O O O O O O O O O O Hf O O O O O O O O O O O O O O Hf Hf Hf O O O O O Hf Hf Hf O O O O O Hf Hf Hf Hf Hf Hf O Hf O Hf Hf O O O O O Hf Hf O O Hf O O O P O O O Pr P O O O O P O Pr O O O O O P P O O O O O P", "tags": "01101001111001001110010101100011110000111111101110000111000000000011100122111121112121122122212112121221121221212121121212212222112211112122211211111111111111111111111111", "positions_angstrom": [[1.5, 6.109, 8.583], [0.22, 10.331, 11.898], [8.707, 8.849, 11.328], [9.453, 1.032, 5.256], [2.355, 8.569, 14.25], [4.208, 8.184, 6.261], [9.647, 2.476, 6.051], [8.386, 5.066, 13.6], [9.886, 9.616, 10.606], [5.658, 7.53, 11.558], [7.549, 3.948, 9.509], [3.072, 6.487, 8.45], [7.533, 4.379, 7.952], [8.979, 6.362, 12.792], [8.498, 3.562, 5.638], [2.8, 2.696, 7.575], [2.163, 1.394, 9.856], [0.346, 4.871, 11.676], [4.697, 5.054, 11.712], [9.347, 2.106, 7.614], [7.524, 4.675, 6.366], [10.202, 6.38, 11.698], [7.769, 8.031, 7.695], [0.729, 7.451, 12.341], [6.704, 9.218, 7.725], [0.25, 7.187, 8.944], [6.799, 5.247, 13.345], [3.265, 4.152, 5.491], [8.193, 6.123, 5.982], [9.105, 8.671, 5.455], [3.065, 1.014, 11.154], [4.228, 2.129, 11.182], [9.33, 0.39, 9.732], [5.841, 2.066, 10.974], [9.963, 10.041, 5.767], [0.976, 9.902, 5.248], [5.645, 8.907, 6.54], [2.952, 1.328, 8.44], [3.745, 10.046, 10.85], [2.187, 1.109, 12.531], [6.206, 4.612, 11.968], [4.367, 6.628, 11.361], [9.844, 3.611, 11.505], [1.992, 7.263, 13.335], [9.835, 6.515, 10.121], [2.338, 2.895, 6.018], [6.153, 0.46, 10.871], [3.679, 6.71, 9.912], [7.048, 5.037, 10.619], [3.351, 7.867, 7.614], [0.69, 3.065, 5.886], [9.98, 10.101, 7.39], [4.397, 5.188, 6.129], [5.042, 10.24, 9.857], [5.828, 9.076, 9.107], [6.372, 2.994, 12.175], [5.934, 4.643, 5.926], [2.359, 10.478, 5.863], [3.961, 5.355, 7.697], [3.424, 9.337, 5.441], [2.252, 0.192, 7.495], [2.692, 1.472, 5.268], [4.458, 0.77, 8.703], [8.807, 7.499, 6.588], [10.143, 7.243, 7.451], [4.354, 6.725, 5.514], [0.398, 8.692, 9.647], [9.022, 3.546, 10.117], [6.497, 2.698, 9.622], [9.003, 0.622, 8.171], [7.481, 0.161, 7.741], [3.231, 6.967, 12.433], [3.994, 4.997, 24.323], [5.144, 3.246, 24.748], [5.674, 7.39, 19.569], [4.682, 6.073, 16.738], [8.076, 5.686, 17.039], [8.307, 8.861, 17.698], [10.394, 3.256, 24.752], [1.372, 3.191, 20.987], [4.808, 7.8, 17.721], [3.894, 3.111, 20.248], [2.702, 3.254, 24.699], [9.536, 3.981, 17.506], [5.465, 4.997, 22.934], [8.933, 3.709, 12.862], [1.607, 4.75, 18.932], [5.464, 8.499, 22.932], [10.391, 10.255, 24.747], [3.495, 9.519, 17.967], [7.949, 10.253, 24.697], [7.991, 8.503, 22.74], [5.466, 1.5, 22.929], [6.877, 2.6, 18.692], [2.7, 10.25, 24.694], [9.756, 5.272, 19.994], [4.083, 6.678, 20.777], [2.744, 1.506, 22.74], [0.919, 1.529, 19.045], [2.742, 8.504, 22.735], [6.92, 0.811, 20.493], [5.142, 10.249, 24.744], [5.139, 6.747, 24.747], [6.792, 6.666, 21.156], [0.743, 6.597, 18.799], [1.33, 10.256, 23.221], [2.578, 1.542, 20.499], [7.993, 5.002, 22.742], [10.39, 6.752, 24.748], [2.092, 8.158, 18.754], [7.948, 6.756, 24.698], [9.507, 7.134, 18.047], [6.583, 3.25, 23.222], [7.863, 5.115, 20.615], [1.333, 3.256, 23.224], [3.618, 0.89, 18.807], [7.97, 2.148, 15.497], [7.994, 1.505, 22.741], [4.398, 9.069, 19.842], [7.952, 3.253, 24.699], [3.086, 4.927, 20.39], [3.992, 8.498, 24.32], [9.243, 8.502, 24.325], [10.489, 3.491, 19.355], [6.579, 6.749, 23.223], [9.246, 5.002, 24.326], [2.698, 6.754, 24.69], [3.998, 1.499, 24.323], [1.468, 6.702, 20.851], [9.754, 2.942, 15.72], [6.581, 10.251, 23.222], [0.214, 8.504, 22.935], [6.251, 4.961, 16.503], [4.257, 5.24, 18.586], [3.825, 9.606, 15.977], [1.651, 6.003, 14.318], [9.246, 1.505, 24.326], [2.772, 8.322, 20.725], [0.216, 1.508, 22.936], [2.743, 4.999, 22.737], [1.328, 6.753, 23.219], [1.897, 10.194, 21.032], [1.684, 10.322, 17.326], [0.214, 5.003, 22.933], [3.89, 8.733, 14.73], [8.854, 2.605, 20.136], [1.0, 3.974, 15.486], [7.639, 7.478, 16.356], [4.829, 2.813, 17.869], [7.328, 2.17, 20.097], [4.716, 9.309, 13.636], [7.115, 5.769, 18.851], [4.339, 7.3, 15.1], [7.046, 0.17, 14.296], [0.48, 0.509, 17.902], [0.215, 2.259, 11.58], [6.964, 8.776, 12.849], [7.124, 8.666, 19.15], [7.634, 10.466, 16.702], [5.68, 1.428, 16.133], [8.817, 4.898, 15.142], [0.101, 1.461, 13.958], [1.782, 5.258, 15.686], [0.614, 1.154, 12.597], [10.375, 1.438, 16.846], [1.294, 6.22, 16.759], [6.759, 3.374, 21.022], [3.238, 4.839, 15.948], [9.942, 10.025, 18.409], [7.02, 0.906, 15.625]]}, "structure_after_r2SCAN": {"cell_angstrom": [10.5, 10.5, 30.0], "elements": "O O O O O Si Si Si Si O Si Si O O O O O O O O Si Si O O Si Si O O O O Si O O Si Si O O Si O O Si Si Si Si O Si O O O O O O Si Si O O O Si O O O O O Si O O O O O Si O O Hf O Hf Hf Hf Hf O O O O O O O O O O O Hf O O O O O O O O O O O O O O Hf Hf Hf O O O O O Hf Hf Hf O O O O O Hf Hf Hf Hf Hf Hf O Hf O Hf Hf O O O O O Hf Hf O O Hf O O O P O O O Pr P O O O O P O Pr O O O O O P P O O O O O P", "tags": "01101001111001001110010101100011110000111111101110000111000000000011100122111121112121122122212112121221121221212121121212212222112211112122211211111111111111111111111111", "positions_angstrom": [[1.5, 6.109, 8.583], [0.252, 10.257, 11.834], [8.735, 8.747, 11.318], [9.453, 1.032, 5.256], [2.513, 8.37, 14.22], [4.208, 8.184, 6.261], [9.647, 2.476, 6.051], [8.481, 4.93, 13.522], [9.866, 9.56, 10.582], [5.768, 7.384, 11.466], [7.599, 3.906, 9.487], [3.072, 6.487, 8.45], [7.533, 4.379, 7.952], [9.103, 6.269, 12.796], [8.498, 3.562, 5.638], [2.8, 2.696, 7.575], [2.194, 1.383, 9.866], [0.41, 4.801, 11.561], [4.781, 4.948, 11.591], [9.347, 2.106, 7.614], [7.524, 4.675, 6.366], [10.276, 6.313, 11.644], [7.769, 8.031, 7.695], [0.827, 7.39, 12.24], [6.704, 9.218, 7.725], [0.25, 7.17, 8.935], [6.896, 5.219, 13.298], [3.265, 4.152, 5.491], [8.193, 6.123, 5.982], [9.105, 8.671, 5.455], [3.11, 0.977, 11.149], [4.264, 2.094, 11.213], [9.306, 0.35, 9.731], [5.874, 2.037, 10.969], [9.963, 10.041, 5.767], [0.976, 9.902, 5.248], [5.645, 8.907, 6.54], [2.952, 1.328, 8.44], [3.778, 10.013, 10.839], [2.209, 1.034, 12.51], [6.287, 4.56, 11.932], [4.453, 6.533, 11.296], [9.913, 3.542, 11.373], [2.068, 7.13, 13.251], [9.833, 6.476, 10.091], [2.338, 2.895, 6.018], [6.195, 0.455, 10.802], [3.702, 6.698, 9.891], [7.191, 4.99, 10.63], [3.351, 7.867, 7.614], [0.69, 3.065, 5.886], [9.98, 10.101, 7.39], [4.397, 5.188, 6.129], [5.067, 10.23, 9.846], [5.82, 9.054, 9.086], [6.429, 2.948, 12.17], [5.934, 4.643, 5.926], [2.359, 10.478, 5.863], [3.961, 5.355, 7.697], [3.424, 9.337, 5.441], [2.252, 0.192, 7.495], [2.692, 1.472, 5.268], [4.458, 0.77, 8.703], [8.807, 7.499, 6.588], [10.143, 7.243, 7.451], [4.354, 6.725, 5.514], [0.398, 8.67, 9.62], [9.097, 3.46, 9.985], [6.505, 2.704, 9.615], [9.003, 0.622, 8.171], [7.481, 0.161, 7.741], [3.322, 6.801, 12.389], [4.224, 4.593, 24.113], [5.374, 2.842, 24.537], [5.93, 7.146, 19.418], [4.782, 5.652, 16.551], [8.211, 5.39, 16.879], [8.515, 8.56, 17.402], [10.624, 2.852, 24.541], [1.576, 2.814, 20.775], [4.908, 7.316, 17.626], [4.091, 2.691, 20.077], [2.932, 2.85, 24.488], [9.665, 3.68, 17.365], [5.695, 4.593, 22.724], [8.96, 3.621, 12.687], [1.718, 4.394, 18.734], [5.694, 8.095, 22.721], [10.621, 9.851, 24.536], [3.637, 9.136, 17.818], [8.179, 9.849, 24.487], [8.221, 8.099, 22.53], [5.695, 1.096, 22.718], [7.105, 2.174, 18.492], [2.93, 9.847, 24.484], [9.895, 4.904, 19.821], [4.275, 6.24, 20.432], [2.974, 1.102, 22.529], [1.104, 1.164, 18.848], [2.972, 8.1, 22.524], [7.128, 0.403, 20.308], [5.371, 9.846, 24.534], [5.369, 6.344, 24.536], [7.015, 6.32, 20.956], [0.861, 6.242, 18.638], [1.56, 9.852, 23.011], [2.766, 1.139, 20.312], [8.223, 4.598, 22.532], [10.62, 6.348, 24.537], [2.221, 7.8, 18.581], [8.178, 6.352, 24.487], [9.626, 6.801, 17.878], [6.813, 2.846, 23.012], [8.005, 4.722, 20.407], [1.563, 2.852, 23.013], [3.789, 0.505, 18.615], [8.099, 1.892, 15.294], [8.224, 1.101, 22.53], [4.585, 8.725, 19.687], [8.181, 2.849, 24.488], [3.258, 4.493, 20.132], [4.222, 8.095, 24.11], [9.472, 8.098, 24.115], [10.658, 3.125, 19.183], [6.809, 6.345, 23.012], [9.476, 4.598, 24.116], [2.928, 6.35, 24.48], [4.227, 1.095, 24.112], [1.654, 6.302, 20.668], [9.872, 2.667, 15.581], [6.811, 9.847, 23.011], [0.444, 8.1, 22.725], [6.407, 4.645, 16.298], [4.281, 4.626, 18.24], [4.108, 9.302, 15.893], [1.6, 5.855, 14.153], [9.476, 1.101, 24.116], [2.967, 7.896, 20.53], [0.446, 1.104, 22.725], [2.973, 4.595, 22.527], [1.558, 6.349, 23.008], [2.103, 9.786, 20.824], [1.867, 9.981, 17.102], [0.444, 4.6, 22.723], [4.079, 8.451, 14.627], [9.046, 2.216, 19.963], [1.08, 3.726, 15.226], [7.856, 7.166, 16.062], [5.023, 2.368, 17.72], [7.53, 1.76, 19.906], [4.886, 9.045, 13.532], [7.212, 5.43, 18.673], [4.506, 7.014, 14.965], [7.208, -0.034, 13.993], [0.67, 0.187, 17.676], [0.272, 2.186, 11.5], [7.132, 8.375, 12.934], [7.313, 8.406, 18.836], [7.835, 10.131, 16.361], [5.837, 1.091, 15.898], [8.951, 4.64, 15.021], [0.1, 1.349, 13.866], [1.861, 5.006, 15.444], [0.643, 1.077, 12.513], [10.589, 1.157, 16.644], [1.431, 5.888, 16.606], [6.93, 2.965, 20.81], [3.329, 4.604, 15.547], [10.113, 9.704, 18.141], [7.178, 0.63, 15.357]]}, "notes_on_the_results": {"known_limit": "Where our DFT code holds a lanthanide's 4f shell in the core, it uses pslibrary's PAW files with an added f projector. That projector was set by agreement with VASP, so a repeat in VASP isn't wholly independent. "}, "run_times": ["melt and quench of 2 cells with the learned potential PET-MAD, 64 runs (170 atoms): 2,153 to 7,219 s each on 4 vCPUs (AMD EPYC, Intel Xeon).", "r²SCAN relaxation in our DFT code, 128 runs (170 atoms): 154 to 1,458 s each on 16 vCPUs (AMD EPYC, Intel Xeon).", "HSE06 single point in our DFT code, 4 runs (170 atoms): 589 to 889 s each on 16 vCPUs (AMD EPYC, Intel Xeon)."]}